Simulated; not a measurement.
{"formula": "NbNi2Se3", "space_group": "P2_1/m", "property": "plasma frequency and Fermi velocity", "method": {"name": "r²SCAN+rVV10", "program": "The DFT code and BoltzTraP2 26.3.1", "known_error": "In our tests on 28 metals, its plasma frequencies missed the measured ones by 13% in the median and were mostly too high, most of all in the magnets Fe and FeSn, at 1.7 and 2.6 times the measured."}, "notes": ["BoltzTraP2 interpolated the bands from 1742 irreducible k-points. The sums over the Fermi surface are at 300 K, without spin–orbit coupling. The plasma frequency is Drude's, unscreened. All electrons are taken to have one mean free path λ, which isn't calculated. Correlations that make electrons heavier are left out."], "values": {"plasma_frequency_eV": 1.8, "rms_fermi_velocity_1e5_m_per_s": 2.0, "resistivity_times_mean_free_path_1e-16_ohm_m2": 34.3, "lowest_plasma_frequency_eV": 0.94, "highest_plasma_frequency_eV": 2.62, "resistivity_times_mean_free_path_along_best_axis_1e-16_ohm_m2": 17.6, "resistivity_times_mean_free_path_along_worst_axis_1e-16_ohm_m2": 107}, "structure": {"cell": {"a": 6.912, "b": 3.564, "c": 9.654, "beta": 104.46}, "sites": [["Ni", "2e", 0.0584, 0.25, 0.4311], ["Ni", "2e", 0.5916, 0.25, 0.0886], ["Nb", "2e", 0.2205, 0.25, 0.7045], ["Se", "2e", 0.5795, 0.25, 0.8396], ["Se", "2e", 0.7192, 0.25, 0.4942], ["Se", "2e", 0.9499, 0.25, 0.1723]], "relaxed_in": "r²SCAN+rVV10", "starting_structure": "a calculated one, made by putting other elements into a structure from the Materials Project or the Crystallography Open Database and relaxing it with the learned potential PET-OMat"}, "ground_state": {"method": "r²SCAN+rVV10", "program": "dft", "energy_above_hull_meV_per_atom": 19, "magnetic_order": "none"}, "notes_on_the_results": {"notes": ["The plasma frequency is 2.62 eV along b, 1.40 at 14° from the normal to the bc plane and 0.94 at 14° from c, with a root mean square of 1.80. On their own k-mesh, these sums have 0.60 states per eV and atom at the Fermi level.", "The resistivity times λ is 17.6 × 10⁻¹⁶ Ω m² along b, 47.1 at 14° from the normal to the bc plane and 107 at 14° from c, with a harmonic mean of 34.3."]}, "run_times": {"this_property": ["r²SCAN+rVV10 single point with band energies, 8 runs (12 atoms, 192 k-points): from 15 s (bands at 100 k-points) to 46 s (bands at 871 k-points) on 16 vCPUs (AMD EPYC), summing to 4.4 min.", "BoltzTraP2, band interpolation and Boltzmann transport, 4 runs (12 atoms, 6 bands): from 3 s (100 irreducible k-points) to 12 s (1,742 irreducible k-points) on 4 vCPUs (AMD EPYC), summing to 21 s.", "Together these used 72 vCPU-minutes."]}}